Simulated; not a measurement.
{"formula": "RbSrPuBr6", "space_group": "P-31c", "property": "magnetic ground state among collinear orders", "method": {"name": "r²SCAN+rVV10", "program": "dft", "known_error": "On compounds of Ce, Yb and the actinides in our tests, it told rightly whether a magnet has a net moment or is an antiferromagnet in 29 of 41, and gave moments to 30 of 43 that have no magnetic order."}, "notes": ["The moments are spins alone, and a site's is that within a sphere whose radius is about 0.4 of its atom's shortest bond.", "The values with spin–orbit coupling rest on a further run, with no atom moved and the spins started along c. All the others leave it out. A small change in an actinide's spin doesn't show that the coupling matters little.", "A partly filled 5f shell has several states in r²SCAN, and a calculation can end in one that is up to 0.1 eV per atom above the lowest, with another gap and another ranking of the magnetic orders.", "The moments on plutonium are the spins alone, without the orbital moment, which opposes the spin and is usually as large or larger. The real moments on plutonium, and their order, may be quite different, or they may vanish. With five 5f electrons plutonium's real moment is about 1 μB at most, and with six it is zero, so a larger spin here doesn't mean a larger real moment.", "r²SCAN puts the filled 5f levels of plutonium too high and the empty ones too low, so the real gap may be much wider than r²SCAN's, as it was by 1.5 to 2 eV in our tests of three dioxides.", "With spin–orbit coupling a gap in r²SCAN+rVV10 is usually too narrow, so it needn't be nearer the real one than the gap without."], "caution": "Some of these results are doubtful; see the notes after them.", "values": {"magnetic_order": "ferromagnetic", "kind_of_order_is_decided_in_this_method": false, "net_moment_μB_per_formula_unit": 5.0, "magnetisation_T": 0.16, "site_moments_μB": {"Pu": 4.8}, "with_spin_orbit": {"sizes_of_spin_moments_μB": {"Pu": 4.64}, "net_spin_moment_μB_per_formula_unit": 4.86}, "without_it_on_the_same_k_points": {"sizes_of_spin_moments_μB": {"Pu": 4.8}, "net_spin_moment_μB_per_formula_unit": 5.0}, "list_of_orders_from_another_structure_or_filling": [{"order": "spins opposed in 2/3 of the Pu–Pu pairs at 7.80 Å and half at 8.14 Å", "energy_meV_per_magnetic_atom": -274}, {"order": "spins opposed in 2/3 of the Pu–Pu pairs at 7.80 Å and 2/3 at 8.14 Å", "energy_meV_per_magnetic_atom": -274}, {"order": "spins opposed in 2/3 of the Pu–Pu pairs at 7.80 Å and 1/3 at 8.14 Å", "energy_meV_per_magnetic_atom": -274}, {"order": "parallel spins", "energy_meV_per_magnetic_atom": 0}]}, "structure": {"cell": {"a": 7.75, "c": 13.749}, "sites": [["Rb", "2b", 0, 0, 0], ["Sr", "2c", "1/3", "2/3", 0.25], ["Pu", "2d", "2/3", "1/3", 0.25], ["Br", "12i", 0.0154, 0.3784, 0.6298]], "relaxed_in": "r²SCAN+rVV10", "starting_structure": "a calculated one from the Alexandria database"}, "ground_state": {"method": "r²SCAN+rVV10", "program": "dft", "energy_above_hull_meV_per_atom": 55}, "notes_on_the_results": {"notes": ["By their coarse meshes of k-points, the list's energies can be several meV off.", "The magnetic order is undecided, since the lowest states are too close to rank with confidence. One of them has opposed spins and no net moment, and the values are for another.", "This is the lowest state found from eight collinear starts. The list's distances and energies, per Pu, are from rougher runs with fewer k-points, on the structure to which parallel spins first relaxed. With the two compared states relaxed and with the full k-points, the best other state (spins opposed in none of the pairs at 7.80 Å and all at 8.14 Å) lies within 0.1 meV per Pu of it. The list leaves out further states, from +0.3 up. In the list, the state at 0 is a metal.", "Parallel spins gain 285 meV per Pu on leaving the crystal's symmetry, under which the electrons share a degenerate level's orbitals equally. That comes from filling some of those orbitals rather than others, together with the distortion, and mostly from the filling if the atoms hardly move.", "Spin–orbit coupling, which the search of orders leaves out, splits an f shell's levels by itself, so the real crystal may gain nothing by distorting.", "A distortion to a lower symmetry strains the crystal by up to 0.2% and shifts atoms by up to 0.02 Å, which is averaged out in the structure that is given.", "The list is from before parallel spins gained 285 meV per Pu, so its differences hold much of that gain, and aren't couplings of the spins."]}}